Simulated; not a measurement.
{"material": "amorphous Hf₀.₉Mg₀.₁O₁.₉ on SiGe₃", "family": "amorphous insulators on silicon, germanium and other cubic channels", "design": {"channel": "SiGe3", "host": "Hf", "guest": "Mg", "share": 0.1, "nitrogen": 0}, "what": "one cell of amorphous Hf₀.₉Mg₀.₁O₁.₉", "formula": "Hf32Mg4O68", "method": "Quenched from the melt with the learned potential PET-MAD, which also gave the vibrations, and relaxed with its cell in r²SCAN (our DFT code). The gap with vibrations is from one snapshot, so its difference from the gap at rest is noisy. A gap is at Γ. It passes over one filled level for every 20 anions, and up to as many empty ones that are spread over fewer than ten atoms. The optical permittivity is from r²SCAN in VASP.", "check_against_measurements": {"summary": "This method failed its check, against internal photoemission from one group on 12 channels and photoemission from seven groups on silicon. Between channels, a change in the insulator's conduction edge over the channel's valence edge was 0.68 eV off (root mean square), where 0.5 was allowed and predicting no change gives 0.70. A change of insulator was 0.69 eV off for electrons, against 0.64, and 0.87 for holes, against 0.92. Without silica, both were about twice as far off as predicting no change. Against internal photoemission, the conduction edges of insulators other than silica lay 0.5 eV too low on silicon, on average, and 0.5 eV too high on germanium. Barriers for holes were 0.7 eV too high on average, and Al₂O₃'s and HfO₂'s on silicon 0.9 to 2.3 eV too high. Nine of the alloy channels weren't compared, SiGe among them. The channel's gap, which the barrier for electrons subtracts, is unchecked, as are the density, the permittivity and the bonds.", "properties": {}}, "caveats": ["By our own rule, a cell is partly crystallised if its cations' strongest Bragg peak is over half a perfect crystal's. Glassy ones have 0.15 to 0.4 of it, and some lie between.", "The hybrid's gaps of these glasses can miss those of real films by about 2 eV either way. Silica's is 9.9 eV against a measured 8.9 (Afanas'ev and Stesmans, 2000)."], "quench_ps": 14.4, "partly_crystallised": false, "density_g_cm3": 8.718, "optical_permittivity_zz": 4.069, "gap_ev": {"r2scan": 4.65, "hse06": 5.72, "dielectric_dependent_pbe0": 6.434, "dielectric_dependent_pbe0_with_vibrations": 5.997}, "cations": {"Hf": {"anions_around": 6.594, "median_bond_angstrom": 2.115}, "Mg": {"anions_around": 4.75, "median_bond_angstrom": 2.012}}, "largest_force_left_ev_angstrom": 0.061, "structure_from_learned_potential": {"lattice_angstrom": [[10.978, 0.0, 0.0], [0.0, 10.978, 0.0], [0.0, 0.0, 10.978]], "sites_fractional": [["Hf", 0.4379, 0.8037, 0.2864], ["O", 0.0603, 0.5438, 0.7861], ["O", 0.8747, 0.7571, 0.6576], ["Hf", 0.9648, 0.1684, 0.838], ["O", 0.3472, 0.3637, 0.2101], ["O", 0.1076, 0.2676, 0.5484], ["O", 0.498, 0.1484, 0.9994], ["Mg", 0.1714, 0.6837, 0.7293], ["O", 0.5297, 0.4972, 0.2283], ["O", 0.8508, 0.8086, 0.4165], ["O", 0.0528, 0.7636, 0.8542], ["O", 0.8664, 0.2955, 0.4597], ["O", 0.2699, 0.8624, 0.3705], ["O", 0.4972, 0.5494, 0.7749], ["Hf", 0.2335, 0.5743, 0.464], ["Hf", 0.1956, 0.9987, 0.2462], ["Mg", 0.5218, 0.0692, 0.1596], ["O", 0.8061, 0.4053, 0.2076], ["Hf", 0.9037, 0.6391, 0.8101], ["Hf", 0.5318, 0.047, 0.5383], ["O", 0.0052, 0.7134, 0.1132], ["Hf", 0.3226, 0.5503, 0.1818], ["Hf", 0.6966, 0.5459, 0.2854], ["O", 0.8973, 0.6155, 0.2984], ["O", 0.6902, 0.6575, 0.0776], ["O", 0.5372, 0.7593, 0.9098], ["O", 0.3033, 0.3917, 0.4425], ["Hf", 0.4039, 0.4143, 0.6877], ["O", 0.3732, 0.723, 0.1304], ["O", 0.692, 0.3492, 0.666], ["O", 0.177, 0.1466, 0.357], ["O", 0.0223, 0.9351, 0.2456], ["Hf", 0.3833, 0.8598, 0.0043], ["Hf", 0.8188, 0.3479, 0.0312], ["O", 0.316, 0.2464, 0.6828], ["Mg", 0.1446, 0.7019, 0.9968], ["O", 0.5069, 0.4596, 0.5494], ["O", 0.1672, 0.58, 0.2904], ["Hf", 0.2772, 0.212, 0.5041], ["Hf", 0.7921, 0.9109, 0.7375], ["O", 0.1064, 0.701, 0.5343], ["Hf", 0.0472, 0.4241, 0.6467], ["Hf", 0.4639, 0.3294, 0.0679], ["Hf", 0.0307, 0.2799, 0.3785], ["Mg", 0.1479, 0.2794, 0.0912], ["O", 0.0454, 0.4833, 0.4705], ["Hf", 0.4554, 0.7384, 0.7363], ["O", 0.1624, 0.901, 0.6907], ["O", 0.6852, 0.9278, 0.5948], ["Hf", 0.6908, 0.8352, 0.0114], ["Hf", 0.908, 0.8003, 0.2345], ["Hf", 0.0175, 0.5342, 0.1662], ["Hf", 0.7821, 0.2138, 0.6019], ["O", 0.3043, 0.7474, 0.8588], ["O", 0.6133, 0.7205, 0.3089], ["O", 0.8726, 0.0694, 0.7005], ["O", 0.9679, 0.0036, 0.9327], ["O", 0.0659, 0.3637, 0.223], ["O", 0.2366, 0.4867, 0.6501], ["O", 0.8087, 0.788, 0.8794], ["O", 0.7722, 0.175, 0.1238], ["O", 0.3259, 0.6978, 0.6056], ["O", 0.9785, 0.2439, 0.0093], ["O", 0.6012, 0.7031, 0.6242], ["O", 0.8115, 0.9149, 0.1309], ["O", 0.3325, 0.995, 0.8852], ["O", 0.5483, 0.8973, 0.1092], ["Hf", 0.2762, 0.8737, 0.5589], ["O", 0.1228, 0.1055, 0.1202], ["O", 0.924, 0.1585, 0.2885], ["O", 0.177, 0.5403, 0.0656], ["O", 0.5362, 0.9116, 0.4079], ["O", 0.3771, 0.6387, 0.3566], ["O", 0.6618, 0.3907, 0.3847], ["O", 0.4634, 0.2103, 0.46], ["O", 0.9178, 0.4986, 0.0055], ["O", 0.477, 0.297, 0.8304], ["O", 0.6769, 0.9835, 0.8776], ["O", 0.3362, 0.0423, 0.5282], ["O", 0.7287, 0.5616, 0.8179], ["O", 0.2915, 0.2807, 0.9925], ["O", 0.6916, 0.1342, 0.4523], ["Hf", 0.9315, 0.6481, 0.4965], ["Hf", 0.7457, 0.2404, 0.305], ["O", 0.7845, 0.231, 0.8808], ["O", 0.555, 0.2366, 0.2285], ["O", 0.4275, 0.5043, 0.0153], ["O", 0.1981, 0.8718, 0.0379], ["Hf", 0.9361, 0.0738, 0.1199], ["O", 0.1437, 0.1291, 0.8266], ["Hf", 0.6753, 0.5239, 0.637], ["Hf", 0.3257, 0.1747, 0.8556], ["Hf", 0.6735, 0.7869, 0.4736], ["Hf", 0.4778, 0.3678, 0.3633], ["O", 0.8823, 0.5313, 0.639], ["O", 0.4438, 0.9, 0.6537], ["O", 0.366, 0.9768, 0.1853], ["O", 0.6381, 0.3904, 0.0038], ["Hf", 0.137, 0.9342, 0.8707], ["O", 0.7365, 0.6, 0.4699], ["O", 0.6091, 0.1308, 0.6842], ["Hf", 0.5902, 0.565, 0.9498], ["Hf", 0.6214, 0.1661, 0.8597], ["O", 0.9383, 0.2944, 0.7092]]}, "structure_after_r2scan": {"lattice_angstrom": [[11.055, 0.067, -0.187], [0.067, 11.085, -0.087], [-0.187, -0.087, 10.724]], "sites_fractional": [["Hf", 0.433, 0.7965, 0.3011], ["O", 0.0637, 0.5442, 0.7951], ["O", 0.8654, 0.7532, 0.6565], ["Hf", 0.9673, 0.1688, 0.8321], ["O", 0.3487, 0.3718, 0.2131], ["O", 0.1113, 0.2683, 0.5454], ["O", 0.4922, 0.1495, 0.9993], ["Mg", 0.1739, 0.6758, 0.733], ["O", 0.5322, 0.4946, 0.2228], ["O", 0.8523, 0.8071, 0.4167], ["O", 0.055, 0.7691, 0.8486], ["O", 0.8662, 0.2912, 0.4588], ["O", 0.2643, 0.857, 0.3755], ["O", 0.4962, 0.5477, 0.7729], ["Hf", 0.2336, 0.5734, 0.4678], ["Hf", 0.1952, 0.9898, 0.2361], ["Mg", 0.5154, 0.0707, 0.1628], ["O", 0.8043, 0.4012, 0.2054], ["Hf", 0.904, 0.6329, 0.817], ["Hf", 0.5365, 0.0505, 0.5385], ["O", 0.0017, 0.7137, 0.1097], ["Hf", 0.3232, 0.5519, 0.1774], ["Hf", 0.6965, 0.5488, 0.2813], ["O", 0.8999, 0.6147, 0.2953], ["O", 0.6915, 0.655, 0.0849], ["O", 0.5382, 0.7528, 0.9107], ["O", 0.307, 0.3926, 0.4542], ["Hf", 0.4054, 0.4089, 0.6844], ["O", 0.3827, 0.7225, 0.1342], ["O", 0.6899, 0.3531, 0.6608], ["O", 0.1763, 0.1459, 0.3461], ["O", 0.0221, 0.9345, 0.2478], ["Hf", 0.386, 0.8576, 0.0062], ["Hf", 0.8184, 0.3489, 0.0243], ["O", 0.3142, 0.2449, 0.6825], ["Mg", 0.1409, 0.7089, 0.9995], ["O", 0.5076, 0.4647, 0.5471], ["O", 0.1668, 0.5808, 0.2904], ["Hf", 0.2789, 0.2109, 0.4971], ["Hf", 0.8104, 0.9127, 0.7473], ["O", 0.1013, 0.6904, 0.545], ["Hf", 0.0513, 0.4247, 0.6498], ["Hf", 0.4642, 0.3326, 0.066], ["Hf", 0.0278, 0.2813, 0.3758], ["Mg", 0.1434, 0.2675, 0.0903], ["O", 0.0431, 0.478, 0.4686], ["Hf", 0.4568, 0.7348, 0.7323], ["O", 0.1577, 0.9186, 0.6874], ["O", 0.6884, 0.93, 0.6067], ["Hf", 0.6894, 0.8307, 0.0097], ["Hf", 0.9097, 0.8016, 0.2359], ["Hf", 0.0216, 0.5365, 0.1642], ["Hf", 0.7818, 0.2172, 0.6028], ["O", 0.3046, 0.7526, 0.8572], ["O", 0.6077, 0.7182, 0.3146], ["O", 0.8754, 0.0728, 0.6908], ["O", 0.959, 0.9993, 0.9156], ["O", 0.065, 0.3645, 0.2182], ["O", 0.2404, 0.4915, 0.6591], ["O", 0.8136, 0.784, 0.8858], ["O", 0.7641, 0.1733, 0.1091], ["O", 0.3225, 0.7029, 0.6012], ["O", 0.9726, 0.2398, 0.01], ["O", 0.5981, 0.7021, 0.6208], ["O", 0.8102, 0.915, 0.1321], ["O", 0.3264, 0.9961, 0.8958], ["O", 0.5511, 0.9132, 0.0895], ["Hf", 0.2775, 0.883, 0.5656], ["O", 0.1162, 0.094, 0.1077], ["O", 0.9208, 0.1601, 0.2802], ["O", 0.1759, 0.5477, 0.0605], ["O", 0.5397, 0.9098, 0.4133], ["O", 0.3766, 0.6305, 0.3601], ["O", 0.6647, 0.3941, 0.3858], ["O", 0.4639, 0.2138, 0.4587], ["O", 0.9146, 0.4987, 0.998], ["O", 0.4738, 0.2993, 0.8374], ["O", 0.6868, 0.9825, 0.8784], ["O", 0.3433, 0.0444, 0.5253], ["O", 0.7273, 0.5622, 0.82], ["O", 0.2881, 0.281, 0.9962], ["O", 0.6896, 0.1353, 0.4499], ["Hf", 0.9302, 0.6444, 0.4974], ["Hf", 0.7422, 0.2432, 0.3001], ["O", 0.7845, 0.2337, 0.8667], ["O", 0.5553, 0.2393, 0.2275], ["O", 0.4246, 0.5046, 0.0106], ["O", 0.2, 0.8715, 0.0492], ["Hf", 0.9282, 0.0703, 0.1158], ["O", 0.1438, 0.1324, 0.8328], ["Hf", 0.676, 0.5246, 0.6335], ["Hf", 0.3276, 0.174, 0.8587], ["Hf", 0.6803, 0.7897, 0.4816], ["Hf", 0.4806, 0.373, 0.368], ["O", 0.8854, 0.5288, 0.6429], ["O", 0.4436, 0.8999, 0.6623], ["O", 0.3719, 0.968, 0.1971], ["O", 0.637, 0.3889, 0.0006], ["Hf", 0.1376, 0.9381, 0.872], ["O", 0.7399, 0.6011, 0.4693], ["O", 0.606, 0.1367, 0.6896], ["Hf", 0.588, 0.5619, 0.9502], ["Hf", 0.6258, 0.1599, 0.8701], ["O", 0.9435, 0.2988, 0.709]]}, "run_times": ["r²SCAN and HSE06 on the channel's crystal in our DFT code (8 atoms): 227 s on 16 vCPUs (AMD EPYC).", "melt, quench and vibrations of the glass with PET-MAD, 6 runs (104 atoms): 1,799 to 2,653 s each on 4 vCPUs (AMD EPYC).", "r²SCAN relaxation of the glass in our DFT code, 6 runs (104 atoms): 200 to 712 s each on 16 vCPUs (AMD EPYC).", "levels of the glass in our DFT code, once with HSE06 and twice with dielectric-dependent PBE0, 6 runs (104 atoms): 451 to 629 s each on 16 vCPUs (AMD EPYC).", "melt and quench of the insulator on the channel with PET-MAD, 10 runs (223 atoms): 911 to 1,420 s each on 16 vCPUs (AMD EPYC, Intel Xeon).", "r²SCAN relaxation of the stack in our DFT code, 10 runs (223 atoms): 281 to 754 s each on 16 vCPUs (Intel Xeon)."]}